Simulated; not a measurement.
{"material": "amorphous Ti₀.₇Sc₀.₃O₁.₈₅ on In₂AsP", "family": "amorphous insulators on silicon, germanium and other cubic channels", "design": {"channel": "In2AsP", "host": "Ti", "guest": "Sc", "share": 0.3, "nitrogen": 0}, "what": "one cell of amorphous Ti₀.₇Sc₀.₃O₁.₈₅", "formula": "Sc12Ti28O74", "method": "Quenched from the melt with the learned potential PET-MAD, which also gave the vibrations, and relaxed with its cell in r²SCAN (our DFT code). The gap with vibrations is from one snapshot, so its difference from the gap at rest is noisy. A gap is at Γ. It passes over one filled level for every 20 anions, and up to as many empty ones that are spread over fewer than ten atoms. The number of empty levels that are passed over is 0 in r²SCAN, 0 in HSE06, and in dielectric-dependent PBE0 0 at rest and 4 in the snapshot. So those four gaps may not all end on the same level. With no empty level passed over in each, and the same filled ones, the gaps would be 3.33, 4.54, 4.99 and 4.52 eV. Our DFT code is version 0.2.0, and VASP is version 6.6.1, in our patched build r10. PET-MAD gives forces in two ways, as the gradient of its energy and by a quicker direct prediction, which needn't agree with it. This cell was quenched with the gradient, and the glasses in the method's own check against measurements with the direct forces. The optical permittivity is from r²SCAN in VASP.", "check_against_measurements": {"summary": "This method failed its check, against internal photoemission from one group on 12 channels and photoemission from seven groups on silicon. Between channels, a change in the insulator's conduction edge over the channel's valence edge was 0.68 eV off (root mean square), where 0.5 was allowed and predicting no change gives 0.70. A change of insulator was 0.69 eV off for electrons, against 0.64, and 0.87 for holes, against 0.92. Without silica, both were about twice as far off as predicting no change. Against internal photoemission, the conduction edges of insulators other than silica lay 0.5 eV too low on silicon, on average, and 0.5 eV too high on germanium. Barriers for holes were 0.7 eV too high on average, and Al₂O₃'s and HfO₂'s on silicon 0.9 to 2.3 eV too high. Nine of the alloy channels weren't compared, SiGe among them. The channel's gap, which the barrier for electrons subtracts, is unchecked, as are the density, the permittivity and the bonds.", "properties": {}}, "caveats": ["By our own rule, a cell is partly crystallised if its cations' strongest Bragg peak is over half a perfect crystal's. Glassy ones have 0.15 to 0.4 of it, and some lie between.", "The hybrid's gaps of these glasses can miss those of real films by about 2 eV either way. Silica's is 9.9 eV against a measured 8.9 (Afanas'ev and Stesmans, 2000)."], "quench_ps": 14.4, "partly_crystallised": false, "density_g_cm3": 3.46, "optical_permittivity_zz": 4.604, "gap_ev": {"r2scan": 3.334, "hse06": 4.541, "dielectric_dependent_pbe0": 4.992, "dielectric_dependent_pbe0_with_vibrations": 4.917}, "cations": {"Sc": {"anions_around": 6.167, "median_bond_angstrom": 2.125}, "Ti": {"anions_around": 5.286, "median_bond_angstrom": 1.899}}, "largest_force_left_ev_angstrom": 0.017, "structure_from_learned_potential": {"lattice_angstrom": [[11.439, 0.0, 0.0], [0.0, 11.439, 0.0], [0.0, 0.0, 11.439]], "sites_fractional": [["Sc", 0.4208, 0.4776, 0.6628], ["O", 0.7688, 0.5725, 0.7372], ["O", 0.78, 0.2779, 0.6497], ["O", 0.6622, 0.4825, 0.2741], ["O", 0.8615, 0.6724, 0.0061], ["O", 0.5196, 0.3205, 0.7133], ["Sc", 0.1842, 0.877, 0.0288], ["Sc", 0.273, 0.4302, 0.9032], ["O", 0.3696, 0.46, 0.0626], ["Ti", 0.5723, 0.6368, 0.2758], ["O", 0.3009, 0.7249, 0.0308], ["O", 0.6735, 0.2788, 0.4161], ["Ti", 0.0152, 0.129, 0.111], ["Ti", 0.5574, 0.1614, 0.1587], ["O", 0.476, 0.766, 0.3152], ["O", 0.3165, 0.9697, 0.9519], ["O", 0.8606, 0.8714, 0.4559], ["Ti", 0.2685, 0.1314, 0.9534], ["O", 0.8619, 0.4535, 0.0674], ["O", 0.5365, 0.8978, 0.8445], ["Ti", 0.4777, 0.9751, 0.973], ["Sc", 0.7593, 0.0479, 0.942], ["O", 0.1245, 0.5099, 0.2092], ["O", 0.7955, 0.0934, 0.3732], ["Sc", 0.2519, 0.513, 0.3462], ["Ti", 0.963, 0.2767, 0.8445], ["O", 0.137, 0.5072, 0.9814], ["O", 0.857, 0.0423, 0.5904], ["O", 0.9905, 0.0383, 0.2466], ["O", 0.4518, 0.5262, 0.3396], ["O", 0.6865, 0.4616, 0.5711], ["O", 0.8553, 0.6217, 0.5178], ["O", 0.4747, 0.8784, 0.093], ["O", 0.6456, 0.4705, 0.0158], ["Ti", 0.6443, 0.0771, 0.4315], ["Ti", 0.625, 0.3144, 0.5764], ["O", 0.1945, 0.16, 0.8154], ["O", 0.7061, 0.7121, 0.2107], ["O", 0.8751, 0.1487, 0.8248], ["Ti", 0.1441, 0.3755, 0.609], ["Ti", 0.1691, 0.6323, 0.5785], ["O", 0.9015, 0.821, 0.2234], ["Ti", 0.7693, 0.1235, 0.6969], ["O", 0.1159, 0.6503, 0.4291], ["O", 0.8619, 0.3305, 0.2531], ["O", 0.6176, 0.1388, 0.5926], ["Ti", 0.8475, 0.2673, 0.3889], ["Sc", 0.4984, 0.8044, 0.4837], ["O", 0.2263, 0.109, 0.3572], ["O", 0.7396, 0.8729, 0.9819], ["Sc", 0.0566, 0.751, 0.2793], ["Ti", 0.6753, 0.6234, 0.6038], ["Ti", 0.3842, 0.77, 0.1738], ["Ti", 0.8073, 0.7777, 0.0995], ["O", 0.12, 0.4051, 0.4352], ["Ti", 0.9691, 0.5397, 0.4442], ["O", 0.4846, 0.3683, 0.5036], ["O", 0.1505, 0.9901, 0.6437], ["Ti", 0.104, 0.8614, 0.7281], ["Ti", 0.2393, 0.9486, 0.3627], ["Sc", 0.5063, 0.5687, 0.9762], ["O", 0.518, 0.6294, 0.6211], ["Ti", 0.948, 0.017, 0.3907], ["O", 0.0991, 0.8729, 0.8795], ["O", 0.0498, 0.5294, 0.6154], ["O", 0.6136, 0.9323, 0.4746], ["O", 0.6031, 0.0615, 0.0382], ["O", 0.0259, 0.3166, 0.697], ["O", 0.25, 0.2852, 0.0091], ["O", 0.9604, 0.816, 0.6752], ["O", 0.1993, 0.2333, 0.5508], ["O", 0.498, 0.6468, 0.135], ["O", 0.3875, 0.095, 0.6593], ["O", 0.9332, 0.6152, 0.3096], ["O", 0.5575, 0.0899, 0.2998], ["O", 0.3421, 0.8856, 0.4619], ["Ti", 0.5052, 0.1646, 0.7503], ["O", 0.2743, 0.6565, 0.2424], ["O", 0.2885, 0.537, 0.5419], ["Ti", 0.1914, 0.6143, 0.0956], ["Ti", 0.3488, 0.3198, 0.1426], ["O", 0.0764, 0.2563, 0.2143], ["O", 0.2603, 0.8862, 0.2135], ["O", 0.2774, 0.3425, 0.2839], ["O", 0.7716, 0.951, 0.7725], ["O", 0.6342, 0.6742, 0.8956], ["O", 0.2022, 0.7417, 0.6848], ["O", 0.886, 0.072, 0.0512], ["O", 0.8935, 0.3969, 0.4779], ["O", 0.6449, 0.6827, 0.4381], ["O", 0.4127, 0.5182, 0.836], ["O", 0.2558, 0.4001, 0.7212], ["Sc", 0.0233, 0.4038, 0.1127], ["Ti", 0.6701, 0.8174, 0.8347], ["O", 0.4989, 0.3149, 0.222], ["O", 0.014, 0.2662, 0.9953], ["O", 0.144, 0.059, 0.0478], ["O", 0.088, 0.8988, 0.3925], ["Ti", 0.2343, 0.1204, 0.6626], ["O", 0.7001, 0.7812, 0.6644], ["Ti", 0.1452, 0.2461, 0.361], ["Sc", 0.8053, 0.7295, 0.3668], ["Ti", 0.8303, 0.8816, 0.6216], ["Sc", 0.7803, 0.545, 0.9183], ["O", 0.8715, 0.4023, 0.8404], ["O", 0.689, 0.251, 0.1205], ["O", 0.0903, 0.7367, 0.1071], ["O", 0.6486, 0.1308, 0.815], ["Sc", 0.8582, 0.4422, 0.6597], ["O", 0.4264, 0.1446, 0.8858], ["O", 0.9938, 0.1787, 0.4234], ["Ti", 0.5413, 0.3965, 0.3518], ["Ti", 0.7323, 0.4003, 0.1409], ["O", 0.3994, 0.1611, 0.1081]]}, "structure_after_r2scan": {"lattice_angstrom": [[11.25, 0.072, 0.15], [0.072, 11.633, 0.166], [0.15, 0.166, 11.24]], "sites_fractional": [["Sc", 0.4291, 0.4847, 0.6533], ["O", 0.7837, 0.5743, 0.7351], ["O", 0.7899, 0.2676, 0.6269], ["O", 0.6559, 0.4801, 0.2735], ["O", 0.8694, 0.67, 0.9919], ["O", 0.5196, 0.3147, 0.7153], ["Sc", 0.1844, 0.8773, 0.026], ["Sc", 0.2769, 0.4336, 0.8933], ["O", 0.3622, 0.4675, 0.0583], ["Ti", 0.5784, 0.636, 0.279], ["O", 0.3096, 0.7238, 0.0251], ["O", 0.6666, 0.2887, 0.4116], ["Ti", 0.0118, 0.1263, 0.1193], ["Ti", 0.5553, 0.1654, 0.1523], ["O", 0.4682, 0.7541, 0.3205], ["O", 0.3126, 0.9734, 0.9432], ["O", 0.8515, 0.8748, 0.4545], ["Ti", 0.2683, 0.1367, 0.9592], ["O", 0.8485, 0.4555, 0.0717], ["O", 0.5366, 0.8961, 0.849], ["Ti", 0.4727, 0.9741, 0.9754], ["Sc", 0.761, 0.0436, 0.9451], ["O", 0.1374, 0.4902, 0.1873], ["O", 0.7892, 0.1002, 0.3916], ["Sc", 0.2513, 0.5118, 0.3422], ["Ti", 0.9592, 0.2759, 0.8545], ["O", 0.1491, 0.5348, 0.9448], ["O", 0.8805, 0.0332, 0.5927], ["O", 0.9817, 0.0436, 0.2599], ["O", 0.4452, 0.5271, 0.3366], ["O", 0.6778, 0.4615, 0.591], ["O", 0.8515, 0.6272, 0.5124], ["O", 0.4527, 0.8894, 0.1089], ["O", 0.6334, 0.4691, 0.0097], ["Ti", 0.6331, 0.0742, 0.4353], ["Ti", 0.6243, 0.3142, 0.5729], ["O", 0.1904, 0.1635, 0.8202], ["O", 0.7154, 0.7073, 0.205], ["O", 0.883, 0.1452, 0.8209], ["Ti", 0.1491, 0.3839, 0.6096], ["Ti", 0.1641, 0.6377, 0.5825], ["O", 0.9133, 0.8174, 0.2194], ["Ti", 0.782, 0.1202, 0.693], ["O", 0.1137, 0.6578, 0.4308], ["O", 0.8639, 0.3213, 0.2547], ["O", 0.6182, 0.1382, 0.5933], ["Ti", 0.8467, 0.269, 0.4013], ["Sc", 0.4957, 0.7943, 0.4892], ["O", 0.2307, 0.106, 0.367], ["O", 0.7425, 0.87, 0.984], ["Sc", 0.0819, 0.7593, 0.2734], ["Ti", 0.6866, 0.6247, 0.6019], ["Ti", 0.3807, 0.7606, 0.1759], ["Ti", 0.8229, 0.7719, 0.0926], ["O", 0.1177, 0.4127, 0.4336], ["Ti", 0.9729, 0.5416, 0.4418], ["O", 0.4796, 0.3708, 0.5044], ["O", 0.1547, 0.994, 0.6432], ["Ti", 0.1108, 0.8615, 0.7258], ["Ti", 0.2342, 0.9476, 0.3721], ["Sc", 0.4961, 0.5772, 0.9726], ["O", 0.5197, 0.6397, 0.6112], ["Ti", 0.9451, 0.0172, 0.411], ["O", 0.095, 0.8776, 0.8785], ["O", 0.0466, 0.531, 0.6198], ["O", 0.6026, 0.9308, 0.4748], ["O", 0.5999, 0.0558, 0.0411], ["O", 0.0267, 0.3279, 0.7075], ["O", 0.2472, 0.2918, 0.0041], ["O", 0.9723, 0.8061, 0.6678], ["O", 0.1963, 0.2393, 0.5533], ["O", 0.502, 0.6523, 0.1345], ["O", 0.3884, 0.0989, 0.6606], ["O", 0.9448, 0.6084, 0.3012], ["O", 0.55, 0.1036, 0.3005], ["O", 0.337, 0.8777, 0.4674], ["Ti", 0.5096, 0.162, 0.7496], ["O", 0.2574, 0.6574, 0.2405], ["O", 0.283, 0.5395, 0.5421], ["Ti", 0.1903, 0.6098, 0.0766], ["Ti", 0.3412, 0.325, 0.1404], ["O", 0.088, 0.2505, 0.2219], ["O", 0.2332, 0.8741, 0.2236], ["O", 0.293, 0.339, 0.2986], ["O", 0.7764, 0.9469, 0.7705], ["O", 0.6354, 0.6739, 0.8955], ["O", 0.2114, 0.7428, 0.6851], ["O", 0.8939, 0.061, 0.0492], ["O", 0.89, 0.4053, 0.4756], ["O", 0.6498, 0.6839, 0.4309], ["O", 0.4186, 0.5225, 0.826], ["O", 0.2662, 0.3953, 0.7154], ["Sc", 0.0011, 0.3927, 0.1437], ["Ti", 0.6733, 0.8166, 0.8378], ["O", 0.5061, 0.3268, 0.1964], ["O", 0.0018, 0.2708, 0.0108], ["O", 0.1467, 0.0597, 0.0571], ["O", 0.0823, 0.9033, 0.4108], ["Ti", 0.2329, 0.1239, 0.6665], ["O", 0.7041, 0.7783, 0.6669], ["Ti", 0.1511, 0.2421, 0.3708], ["Sc", 0.8148, 0.7319, 0.3584], ["Ti", 0.8378, 0.8753, 0.6237], ["Sc", 0.7788, 0.5449, 0.9171], ["O", 0.8489, 0.3857, 0.844], ["O", 0.6961, 0.2428, 0.1062], ["O", 0.0898, 0.7325, 0.0945], ["O", 0.6579, 0.1287, 0.8133], ["Sc", 0.8604, 0.4347, 0.6632], ["O", 0.4312, 0.1404, 0.8921], ["O", 0.9925, 0.1849, 0.4326], ["Ti", 0.5275, 0.3935, 0.3439], ["Ti", 0.7132, 0.3948, 0.133], ["O", 0.391, 0.1685, 0.1125]]}, "run_times": ["r²SCAN and HSE06 on the channel's crystal in our DFT code (8 atoms): 118 s on 16 vCPUs (AMD EPYC).", "melt and quench of the insulator on the channel with PET-MAD, 10 runs (251 atoms): 640 to 1,370 s each on 16 vCPUs (AMD EPYC, Intel Xeon).", "r²SCAN relaxation of the stack in our DFT code, 10 runs (251 atoms): 369 to 753 s each on 16 vCPUs (AMD EPYC, Intel Xeon).", "melt, quench and vibrations of the glass with PET-MAD, on its energy's gradient, 6 runs (114 atoms): 3,923 to 4,163 s each on 4 vCPUs (AMD EPYC).", "r²SCAN relaxation of the glass in our DFT code, 6 runs (114 atoms): 209 to 2,158 s each on 16 vCPUs (AMD EPYC, Intel Xeon).", "levels of the glass in our DFT code, once with HSE06 and twice with dielectric-dependent PBE0, 6 runs (114 atoms): 312 to 737 s each on 16 vCPUs (AMD EPYC, Intel Xeon)."]}